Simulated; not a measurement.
{"material": "amorphous SiO₂/largely crystalline HfO₂ with an oxide layer of 75% Al and 25% Ge", "family": "dipole layers between amorphous silica and largely crystalline hafnia", "design": {"dopant": "Ge", "codopant": "Al", "share": 75}, "added_cations_1e14_per_cm2": {"Al": 5.44, "Ge": 1.81}, "method": "Learned potentials made this structure. NEP89 quenched the two films, and PET-MAD relaxed them, and then, with every mass set to 25 u, melted the middle of the stack at 5000 K, held it at 3200 K for 4.5 ps, cooled it to 1400 K in 9 ps and then to 100 K, and relaxed it. r²SCAN at 500 eV (PAW, Γ point, dipole correction) then relaxed it for up to 12 steps, towards 0.12 eV/Å. Atoms tagged 0 stayed where the potentials put them, and those tagged 2 moved as one body. The undoped stacks' and crystalline oxides' values were calculated beforehand in the DFT code, with the same PAW files. A threshold shift is the vacuum step of a blank, which is the same stack with a layer of HfO₂, less this stack's.", "check_against_measurements": "This method missed its check: for six elements, differences between mean shifts were 0.32 V off, where 0.25 was allowed and predicting no change gives 0.44. That supports a large change's direction, and not its size. The other quantities are unchecked. Measured with Al alone, in other stacks: +40 mV for each 10¹⁴/cm² (Suarez-Segovia et al., IEEE Electron Device Letters), and +0.12 V for 0.56 nm of its oxide (Zheng et al., IEEE Transactions on Electron Devices, 2022). No measured shift was compared for Ge.", "limits": "There is no silicon channel, gate metal or fixed charge, and the layer was put at the interface by hand. The potentials have no explicit long-range electrostatics. PET-MAD's energies favour large dipoles more than r²SCAN's do, so it probably exaggerates differences between layers. The slab's free faces can set its gap. The melt's height is fixed by an assumed volume for each oxide, which the added thickness mostly repeats.", "note": "This is one small glass. Its step scatters from glass to glass by 0.6 to 1.2 V, depending on the layer, so only the mean of many is a prediction. A state's shares are as the DFT code divides it among the atoms, and another division would give other shares.", "zero_of_the_shifts": "The blank only adds HfO₂ to HfO₂, which should shift nothing, yet its vacuum step lies 0.26 ± 0.05 V from that of the stack with no layer, for an unknown cause. So the zero of these shifts is unsure by about that much, and those from the blank were mostly more negative than the measured ones.", "threshold_shift_of_all_cells_V": {"mean": 0.224, "standard_error": 0.083, "cells": 125, "mean_from_the_stack_with_no_layer": 0.476}, "r2SCAN": {"vacuum_step_hafnia_less_silica_eV": -0.201, "slab_gap_eV": 4.142, "highest_filled_state_shares": {"O": 0.95, "Si": 0.0, "Hf": 0.05, "Al": 0.0, "Ge": 0.0}, "lowest_empty_state_shares": {"O": 0.49, "Si": 0.02, "Hf": 0.31, "Al": 0.01, "Ge": 0.16}, "threshold_shift_V": -1.222, "largest_force_left_eV_per_angstrom": 0.103, "dopants": {"Al": {"effective_coordination_number": 4.11, "oxygen_bond_angstrom": 1.787, "share_of_its_oxygens_on_Si": 0.57, "share_of_its_oxygens_on_Hf": 0.35}, "Ge": {"effective_coordination_number": 3.89, "oxygen_bond_angstrom": 1.754, "share_of_its_oxygens_on_Si": 0.25, "share_of_its_oxygens_on_Hf": 0.5}}, "Si_O_Si_bridges": 40, "oxygens_on_one_Si": 16, "O_O_bonds": 0}, "structure_from_the_learned_potentials": {"cell_angstrom": [10.5, 10.5, 29.0], "elements": "O O Si O O O O O O Si Si O Si Si Si O O O Si O O O Si O O O Si Si O O Si O O O Si O Si O O Si O O O O O Si O Si O Si Si O O Si Si Si O O O O O Si O O O O Si Si O O O O Hf Hf O Hf O O Hf O Hf O O Hf Hf O Hf O Hf O O O O O O Hf O O O O O Hf O Hf O O Hf Hf O O Hf O O O O O O O O O Hf O O O O Hf O O Hf Hf Hf O O Hf O Hf Hf O O O O O Hf O O Al O O O O Ge O O Al O O Al O Al O Al O Al O Ge", "tags": "100001000111110101000100000111101001000111011101100111001001000100101010111212121111222121222211111122111121212122212122121122121111222222221122111111111111111111111", "positions_angstrom": [[5.193, 4.269, 10.33], [2.27, 1.735, 8.578], [4.449, 5.534, 6.38], [8.019, 7.15, 5.388], [8.524, 3.012, 6.612], [10.369, 4.73, 10.909], [5.318, 6.712, 5.639], [0.569, 9.319, 8.828], [6.514, 10.289, 7.878], [2.18, 2.568, 9.97], [2.436, 7.465, 12.014], [6.062, 8.767, 10.115], [0.695, 3.854, 15.354], [0.98, 10.071, 12.33], [6.81, 8.898, 8.695], [7.994, 1.734, 13.942], [5.598, 1.404, 6.015], [8.396, 9.022, 9.389], [6.651, 0.181, 6.28], [6.735, 7.722, 7.585], [9.37, 0.597, 8.031], [10.072, 9.74, 11.666], [8.494, 4.187, 7.725], [1.124, 5.967, 8.503], [9.398, 8.479, 7.078], [2.342, 7.92, 7.356], [1.857, 1.486, 6.99], [9.846, 3.198, 10.338], [3.466, 2.31, 10.89], [6.956, 2.886, 18.984], [8.303, 1.051, 15.339], [7.057, 4.287, 8.425], [5.922, 2.354, 12.007], [2.818, 5.676, 6.286], [5.484, 4.293, 8.77], [4.324, 5.326, 15.038], [4.62, 2.615, 6.513], [8.17, 0.663, 5.843], [8.886, 5.684, 7.308], [3.354, 9.797, 10.578], [3.004, 6.484, 13.133], [4.031, 4.1, 12.69], [1.88, 10.378, 6.758], [3.504, 8.263, 11.117], [2.22, 4.199, 9.82], [1.19, 5.407, 10.025], [4.791, 5.529, 7.975], [4.306, 5.508, 13.45], [4.666, 0.049, 11.118], [1.972, 9.331, 7.991], [1.638, 6.504, 7.037], [8.657, 2.621, 11.183], [0.664, 2.277, 10.495], [4.692, 3.221, 11.504], [9.27, 1.555, 6.708], [6.573, 7.714, 5.966], [10.397, 6.535, 13.377], [0.367, 1.914, 6.431], [4.869, 4.063, 5.78], [7.385, 0.033, 11.542], [4.868, 2.918, 8.114], [9.285, 6.987, 6.426], [3.149, 9.836, 8.983], [7.267, 4.864, 17.468], [9.59, 3.572, 8.753], [6.321, 9.27, 5.493], [5.938, 9.681, 11.584], [9.541, 9.507, 8.334], [2.016, 10.44, 11.147], [3.066, 2.214, 6.193], [1.54, 6.648, 10.952], [0.346, 6.641, 6.035], [3.145, 1.948, 17.03], [8.386, 1.371, 18.759], [10.267, 8.452, 19.878], [3.105, 0.683, 22.075], [5.312, 8.811, 16.007], [8.355, 9.775, 21.596], [4.809, 9.995, 19.417], [6.604, 7.37, 23.61], [1.249, 10.325, 19.383], [0.443, 9.404, 15.062], [1.556, 1.682, 18.374], [6.361, 6.708, 18.229], [10.105, 5.93, 22.086], [3.101, 4.556, 23.56], [8.358, 3.266, 23.183], [1.603, 8.581, 12.9], [4.856, 8.518, 23.18], [10.081, 5.462, 19.659], [1.356, 7.047, 21.794], [4.854, 1.801, 21.79], [4.855, 7.049, 21.792], [3.103, 9.807, 23.543], [8.065, 5.061, 12.804], [8.29, 8.961, 19.636], [1.541, 5.923, 18.16], [1.013, 0.777, 13.34], [3.457, 8.777, 18.641], [2.575, 7.541, 15.958], [10.103, 7.369, 23.609], [3.105, 5.93, 22.086], [3.11, 0.432, 20.065], [3.143, 5.616, 16.622], [6.622, 5.731, 19.948], [9.934, 0.568, 19.947], [6.604, 5.933, 22.084], [3.533, 9.155, 16.675], [10.109, 2.116, 23.603], [7.673, 1.922, 16.7], [8.355, 8.52, 23.181], [6.929, 0.358, 19.838], [8.36, 4.525, 21.604], [1.359, 1.8, 21.784], [1.35, 9.772, 21.596], [0.832, 9.3, 17.726], [6.607, 9.812, 23.552], [9.858, 0.899, 15.913], [4.86, 9.773, 21.597], [10.11, 4.559, 23.561], [0.037, 7.209, 18.339], [3.105, 2.113, 23.61], [9.52, 3.011, 19.144], [4.462, 0.529, 17.743], [4.851, 4.523, 21.604], [4.854, 3.266, 23.185], [8.428, 7.157, 18.556], [6.606, 4.559, 23.554], [0.816, 7.415, 14.823], [8.259, 4.602, 19.45], [0.864, 3.924, 18.539], [4.552, 6.312, 17.802], [8.354, 7.049, 21.792], [10.107, 0.681, 22.077], [6.605, 2.119, 23.606], [1.355, 8.516, 23.181], [6.605, 0.684, 22.078], [3.108, 7.367, 23.612], [10.104, 9.81, 23.552], [8.356, 1.8, 21.79], [2.615, 0.283, 15.881], [1.468, 5.302, 15.35], [1.358, 3.265, 23.182], [1.355, 4.521, 21.601], [2.713, 3.845, 17.64], [9.776, 5.005, 12.923], [8.688, 9.956, 17.92], [5.562, 6.224, 12.746], [7.835, 9.991, 15.337], [9.987, 7.569, 16.415], [6.502, 3.249, 17.279], [7.878, 7.697, 11.839], [5.829, 9.21, 13.107], [6.53, 8.883, 14.739], [10.442, 3.899, 16.833], [4.956, 2.998, 16.654], [1.032, 0.718, 15.055], [1.654, 2.502, 15.473], [9.862, 9.484, 16.493], [6.271, 8.446, 19.247], [8.554, 9.15, 11.325], [10.304, 3.768, 14.027], [7.532, 1.814, 12.253], [7.329, 7.335, 14.607], [7.262, 6.573, 13.047]]}, "structure_after_r2SCAN": {"cell_angstrom": [10.5, 10.5, 29.0], "elements": "O O Si O O O O O O Si Si O Si Si Si O O O Si O O O Si O O O Si Si O O Si O O O Si O Si O O Si O O O O O Si O Si O Si Si O O Si Si Si O O O O O Si O O O O Si Si O O O O Hf Hf O Hf O O Hf O Hf O O Hf Hf O Hf O Hf O O O O O O Hf O O O O O Hf O Hf O O Hf Hf O O Hf O O O O O O O O O Hf O O O O Hf O O Hf Hf Hf O O Hf O Hf Hf O O O O O Hf O O Al O O O O Ge O O Al O O Al O Al O Al O Al O Ge", "tags": "100001000111110101000100000111101001000111011101100111001001000100101010111212121111222121222211111122111121212122212122121122121111222222221122111111111111111111111", "positions_angstrom": [[5.161, 4.293, 10.323], [2.27, 1.735, 8.578], [4.449, 5.534, 6.38], [8.019, 7.15, 5.388], [8.524, 3.012, 6.612], [10.357, 4.725, 10.864], [5.318, 6.712, 5.639], [0.569, 9.319, 8.828], [6.514, 10.289, 7.878], [2.167, 2.559, 9.969], [2.42, 7.485, 11.952], [6.03, 8.754, 10.088], [0.593, 3.87, 15.126], [0.938, 10.091, 12.224], [6.81, 8.898, 8.695], [7.936, 1.745, 13.797], [5.598, 1.404, 6.015], [8.382, 9.023, 9.372], [6.651, 0.181, 6.28], [6.735, 7.722, 7.585], [9.37, 0.597, 8.031], [10.082, 9.698, 11.496], [8.494, 4.187, 7.725], [1.124, 5.967, 8.503], [9.398, 8.479, 7.078], [2.342, 7.92, 7.356], [1.857, 1.486, 6.99], [9.84, 3.179, 10.315], [3.448, 2.312, 10.888], [6.756, 2.985, 18.677], [8.188, 1.058, 15.187], [7.057, 4.287, 8.425], [5.883, 2.363, 11.959], [2.818, 5.676, 6.286], [5.484, 4.293, 8.77], [4.317, 5.421, 14.996], [4.62, 2.615, 6.513], [8.17, 0.663, 5.843], [8.886, 5.684, 7.308], [3.368, 9.812, 10.567], [2.978, 6.501, 13.058], [4.0, 4.107, 12.688], [1.88, 10.378, 6.758], [3.508, 8.269, 11.074], [2.209, 4.189, 9.813], [1.189, 5.401, 10.01], [4.791, 5.529, 7.975], [4.272, 5.538, 13.408], [4.677, 0.041, 11.125], [1.972, 9.331, 7.991], [1.638, 6.504, 7.037], [8.614, 2.587, 11.08], [0.652, 2.265, 10.484], [4.659, 3.243, 11.492], [9.27, 1.555, 6.708], [6.573, 7.714, 5.966], [10.292, 6.59, 13.168], [0.367, 1.914, 6.431], [4.869, 4.063, 5.78], [7.35, 0.005, 11.531], [4.868, 2.918, 8.114], [9.285, 6.987, 6.426], [3.149, 9.836, 8.983], [7.015, 4.92, 17.042], [9.59, 3.572, 8.753], [6.321, 9.27, 5.493], [5.919, 9.622, 11.58], [9.541, 9.507, 8.334], [2.032, 10.477, 11.104], [3.066, 2.214, 6.193], [1.521, 6.666, 10.901], [0.346, 6.641, 6.035], [2.974, 1.951, 16.759], [8.19, 1.441, 18.51], [10.011, 8.452, 19.581], [2.9, 0.72, 21.68], [5.389, 8.466, 16.048], [8.15, 9.812, 21.201], [4.666, 10.023, 19.087], [6.399, 7.407, 23.214], [1.06, 10.358, 19.044], [0.223, 9.428, 14.8], [1.347, 1.693, 18.059], [6.112, 6.84, 17.672], [9.9, 5.968, 21.691], [2.896, 4.594, 23.165], [8.153, 3.303, 22.788], [1.581, 8.614, 12.808], [4.651, 8.555, 22.785], [9.901, 5.521, 19.374], [1.151, 7.084, 21.399], [4.648, 1.838, 21.394], [4.65, 7.086, 21.396], [2.898, 9.844, 23.148], [8.008, 5.054, 12.583], [8.052, 8.922, 19.31], [1.363, 5.934, 17.906], [0.865, 0.838, 13.173], [3.286, 8.785, 18.292], [2.463, 7.576, 15.746], [9.898, 7.406, 23.214], [2.9, 5.967, 21.691], [2.943, 0.473, 19.66], [2.967, 5.627, 16.501], [6.435, 5.854, 19.551], [9.77, 0.63, 19.587], [6.399, 5.97, 21.688], [3.493, 9.153, 16.403], [9.904, 2.153, 23.208], [7.476, 1.921, 16.462], [8.15, 8.558, 22.786], [6.678, 0.404, 19.492], [8.155, 4.562, 21.208], [1.154, 1.838, 21.389], [1.145, 9.809, 21.201], [0.61, 9.29, 17.444], [6.402, 9.85, 23.157], [9.729, 0.93, 15.766], [4.655, 9.81, 21.202], [9.905, 4.596, 23.165], [-0.16, 7.211, 18.072], [2.9, 2.15, 23.214], [9.302, 3.096, 18.822], [4.361, 0.472, 17.345], [4.645, 4.56, 21.209], [4.649, 3.303, 22.789], [8.222, 7.088, 18.203], [6.4, 4.596, 23.159], [0.694, 7.449, 14.643], [8.02, 4.781, 19.039], [0.667, 3.922, 18.314], [4.334, 6.209, 17.761], [8.148, 7.086, 21.397], [9.902, 0.718, 21.681], [6.4, 2.156, 23.21], [1.15, 8.553, 22.786], [6.4, 0.721, 21.682], [2.902, 7.404, 23.217], [9.899, 9.848, 23.156], [8.151, 1.837, 21.394], [2.457, 0.24, 15.633], [1.394, 5.298, 15.104], [1.153, 3.302, 22.787], [1.15, 4.558, 21.206], [2.539, 3.83, 17.426], [9.719, 5.042, 12.74], [8.475, 9.968, 17.653], [5.512, 6.242, 12.662], [7.77, 9.967, 15.157], [9.816, 7.559, 16.141], [6.293, 3.295, 16.979], [7.774, 7.748, 11.789], [5.749, 9.172, 13.112], [6.517, 8.77, 14.685], [10.296, 3.943, 16.564], [4.769, 2.955, 16.338], [0.868, 0.715, 14.883], [1.529, 2.5, 15.252], [9.648, 9.482, 16.247], [6.062, 8.458, 18.891], [8.534, 9.156, 11.286], [10.239, 3.77, 13.778], [7.48, 1.802, 12.138], [7.326, 7.242, 14.52], [7.218, 6.539, 12.938]]}, "run_times": ["melt and quench of 2 cells with the learned potential PET-MAD, 64 runs (165 atoms): 2,256 to 6,742 s each on 4 vCPUs (AMD EPYC, Intel Xeon).", "r²SCAN relaxation, 128 runs (165 atoms): 96 to 715 s each on 16 vCPUs (AMD EPYC, Intel Xeon).", "HSE06 single point, 4 runs (165 atoms): 383 to 537 s each on 16 vCPUs (AMD EPYC)."]}